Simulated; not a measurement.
{"formula": "LaTi2Fe9", "space_group": "R-3m", "property": "Bader charges", "method": {"name": "r²SCAN, with Bader's analysis of the density", "program": "our DFT code", "known_error": "In our tests on over 100 crystals, our DFT code's and VASP's mean charges of an element differed by 0.01 e in the median, and by about 0.3 e at most, in perchlorates, where our DFT code's match a calculation with all the electrons."}, "notes": ["Sites are numbered by element in the order of the structure's list, and are given only where an element's atoms differ by 0.05 e or more.", "A Bader charge is not an oxidation state: in a salt it's usually smaller, and in an alloy it also counts how the atoms share the space.", "Our own script averages the atoms' charges, and gives any maximum of the density on a bond between two like atoms of a non-metal or metalloid to those atoms.", "Electrons between the atoms, as in an electride, count as an atom's unless the density has a maximum there.", "The remaining notes are on the crystal's structure and ground state.", "r²SCAN puts the magnetic metals Cr, Fe and Co too low in energy beside many of their compounds, so one that has been made can seem unstable, most of all where that element is among its competing phases.", "r²SCAN can give a metal moments that are too large, or that the real one lacks, and can choose the wrong order."], "values": {"mean_charges_e": {"La": 1.23, "Ti": 1.25, "Fe": -0.42}, "charges_of_unlike_sites_e": {"Fe1": -0.59, "Fe2": -0.23, "Fe3": -0.45}, "mean_basin_volumes_Å3": {"La": 19.3, "Ti": 11.6, "Fe": 14.4}}, "structure": {"cell": {"a": 4.99, "c": 23.944}, "sites": [["La", "3a", 0, 0, 0], ["Ti", "6c", 0, 0, 0.1451], ["Fe", "3b", 0, 0, 0.5], ["Fe", "6c", 0, 0, 0.3331], ["Fe", "18h", 0.1652, 0.8348, 0.2459]], "relaxed_in": "r²SCAN", "starting_structure": "a guess, made by putting other elements into a known structure and scaling its cell"}, "ground_state": {"method": "r²SCAN", "program": "our DFT code", "energy_above_hull_meV_per_atom": 70, "magnetic_order": "ferrimagnetic"}, "run_times": {"this_property": ["Our DFT code, r²SCAN single point with Bader charges (12 atoms, 500 k-points, spin-polarised): 31 s on 16 vCPUs (AMD EPYC)."]}}